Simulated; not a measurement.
{"series": "Fe on Ga's site in α-Ga2O3, at each charge, as a scatterer of heat", "what_changes": "the charge", "about": "These values are gathered from the members' own records, and the series may have further members that aren't given here. A pair of members is compared in the methods that have both. The methods disagree on it if two put it in opposite orders, each by more than any stated margin, and it's otherwise too close to tell if one is within that margin. Signs are counted likewise. A percentage is null where the mean size is within the margin. Agreement between methods doesn't show that they're right.", "quantities": [{"quantity": "the thermal resistivity that 1e20 defects per cm³ add at 300 K, in m K/kW", "methods_and_checks": ["Each value is from VASP's force constants in that method, our T-matrix for one defect, and phono3py's Boltzmann equation, with our own sum over the three lowest branches. HSE06 and PBEsol take part of their force constants from r²SCAN, so the three aren't independent. Scattering by free carriers is left out, and for dopants that give them the measured added resistivity is typically four times r²SCAN's. For other impurities r²SCAN's is typically off by a factor of 1.6, either way. Both missed our pass mark of 1.5. Defects nearly always lower the conductivity, so the tally of signs says little here."], "members": [{"member": "a charge of +2", "r²SCAN": 6.35, "HSE06": 6.97, "PBEsol": 6.88}, {"member": "a charge of 0", "r²SCAN": 0.275, "HSE06": 0.321, "PBEsol": 0.339}], "agreement": {"all methods": {"on_each_member's_sign": {"agree": 2, "disagree": 0}, "on_each_pair's_order": {"agree": 1, "disagree": 0}}, "HSE06 against r²SCAN": {"on_each_member's_sign": {"agree": 2, "disagree": 0}, "on_each_pair's_order": {"agree": 1, "disagree": 0}, "mean_difference": 0.333, "mean_absolute_difference_as_percent_of_the_mean_size": 10.1, "mean_absolute_difference_in_changes_between_members_as_percent_of_their_mean_size": 9.4}, "PBEsol against r²SCAN": {"on_each_member's_sign": {"agree": 2, "disagree": 0}, "on_each_pair's_order": {"agree": 1, "disagree": 0}, "mean_difference": 0.297, "mean_absolute_difference_as_percent_of_the_mean_size": 9.0, "mean_absolute_difference_in_changes_between_members_as_percent_of_their_mean_size": 7.7}}}, {"quantity": "the fall in the conductivity, as a mean over directions, at 300 K with 1e20 defects per cm³, in per cent", "methods_and_checks": ["Each value is from VASP's force constants in that method, our T-matrix for one defect, and phono3py's Boltzmann equation, with our own sum over the three lowest branches. HSE06 and PBEsol take part of their force constants from r²SCAN, so the three aren't independent. Scattering by free carriers is left out, and for dopants that give them the measured added resistivity is typically four times r²SCAN's. For other impurities r²SCAN's is typically off by a factor of 1.6, either way. Both missed our pass mark of 1.5. Defects nearly always lower the conductivity, so the tally of signs says little here."], "members": [{"member": "a charge of +2", "r²SCAN": 9.3, "HSE06": 9.2, "PBEsol": 9.4}, {"member": "a charge of 0", "r²SCAN": 0.4, "HSE06": 0.5, "PBEsol": 0.5}], "agreement": {"margin": 1.0, "all methods": {"on_each_member's_sign": {"agree": 1, "disagree": 0, "too_close_to_tell": 1}, "on_each_pair's_order": {"agree": 1, "disagree": 0}}, "HSE06 against r²SCAN": {"on_each_member's_sign": {"agree": 1, "disagree": 0, "too_close_to_tell": 1}, "on_each_pair's_order": {"agree": 1, "disagree": 0}, "mean_difference": 0.0, "mean_absolute_difference_as_percent_of_the_mean_size": 2.1, "mean_absolute_difference_in_changes_between_members_as_percent_of_their_mean_size": 2.2}, "PBEsol against r²SCAN": {"on_each_member's_sign": {"agree": 1, "disagree": 0, "too_close_to_tell": 1}, "on_each_pair's_order": {"agree": 1, "disagree": 0}, "mean_difference": 0.1, "mean_absolute_difference_as_percent_of_the_mean_size": 2.1, "mean_absolute_difference_in_changes_between_members_as_percent_of_their_mean_size": 0.0}}}, {"quantity": "the guest's mean stiffness against being moved alone, as a change in per cent from that of the atom that it replaces", "methods_and_checks": ["Each value is from VASP's force constants in that method, our T-matrix for one defect, and phono3py's Boltzmann equation, with our own sum over the three lowest branches. HSE06 and PBEsol take part of their force constants from r²SCAN, so the three aren't independent. Scattering by free carriers is left out, and for dopants that give them the measured added resistivity is typically four times r²SCAN's. For other impurities r²SCAN's is typically off by a factor of 1.6, either way. Both missed our pass mark of 1.5."], "members": [{"member": "a charge of +2", "r²SCAN": 72.0, "HSE06": 77.0, "PBEsol": 83.0}, {"member": "a charge of 0", "r²SCAN": -6.0, "HSE06": -1.0, "PBEsol": -8.0}], "agreement": {"margin": 2.0, "all methods": {"on_each_member's_sign": {"agree": 1, "disagree": 0, "too_close_to_tell": 1}, "on_each_pair's_order": {"agree": 1, "disagree": 0}}, "HSE06 against r²SCAN": {"on_each_member's_sign": {"agree": 1, "disagree": 0, "too_close_to_tell": 1}, "on_each_pair's_order": {"agree": 1, "disagree": 0}, "mean_difference": 5.0, "mean_absolute_difference_as_percent_of_the_mean_size": 12.8, "mean_absolute_difference_in_changes_between_members_as_percent_of_their_mean_size": 0.0}, "PBEsol against r²SCAN": {"on_each_member's_sign": {"agree": 2, "disagree": 0}, "on_each_pair's_order": {"agree": 1, "disagree": 0}, "mean_difference": 4.5, "mean_absolute_difference_as_percent_of_the_mean_size": 16.7, "mean_absolute_difference_in_changes_between_members_as_percent_of_their_mean_size": 16.7}}}]}